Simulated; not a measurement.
{"formula": "AgAlO2", "space_group": "Pna2_1", "property": "point defect", "of": {"defect": "O vacancy", "site": ["O", "4a", 0.0313, 0.5682, 0.3145]}, "method": {"name": "HSE06 supercell at one k-point, with the atoms held where r²SCAN left them after a search in PBEsol, and corrected for its size", "program": "VASP 6.6.1, with our DFT code for the band gap and the permittivities, and pydefect 0.10.1 for the correction", "known_error": "Seven anion vacancies' levels were 0.5 eV from measured ones on average."}, "notes": ["The remaining notes are on the crystal's structure and ground state.", "A real form can lie above another if it is made at high pressure or temperature. DFT can also misrank two forms, as r²SCAN puts rutile above anatase, and hcp Co above bcc.", "r²SCAN puts Cu's and Ag's filled d levels too high, so such a compound's gap is typically 0.8 to 1.5 eV too narrow, and can close."], "caution": "Some of these results are doubtful; see the notes after them.", "structure": {"cell": {"a": 5.395, "b": 6.97, "c": 5.417}, "sites": [["Ag", "4a", 0.053, 0.135, 0], ["Al", "4a", 0.0643, 0.6245, -0.0002], ["O", "4a", 0.0313, 0.5682, 0.3145], ["O", "4a", 0.1217, 0.1735, 0.4355]], "relaxed_in": "r²SCAN", "starting_structure": "a measured one from the Crystallography Open Database"}, "values": {"host_band_gap_eV": 2.39, "stable_charges": null, "transition_levels": [{"charges": "+2/0", "above_valence_band_eV": null, "below_conduction_band_eV": null}]}, "ground_state": {"method": "r²SCAN", "program": "our DFT code", "energy_above_hull_meV_per_atom": 83, "magnetic_order": "none"}, "notes_on_the_results": {"notes": ["Charges from +2 to 0 were calculated, in a supercell of 64 atoms whose images lie 10.3 Å apart. There, at one mean-value k-point, away from Γ, VASP relaxed eight defect structures with PBEsol, and then, with r²SCAN, the best at each charge that the defect held. A relaxation stops, often at its first step in the second functional, once it is predicted to gain under 4 meV more in the first or 8 meV in the second, and that gain is counted. One that runs out of steps may have up to 50 meV left. The size correction (after Kumagai and Oba) uses a static permittivity of 7.6 to 9.8 by axis. Of two sites it is on the one that is lowest at a charge of +2, by 0.06 eV in PBEsol. Its other charges were started only there, and on another site its levels may differ.", "VASP then ran HSE06 on three of the defect's structures and on the perfect cell, with the atoms held. Those are the states that were stable in r²SCAN or might become so, and the hybrid hasn't tested any other charge. The valence-band top is the perfect cell's highest level, moved by r²SCAN's step from its k-point to the true top, and the gap of 2.4 eV is HSE06's by our DFT code.", "The study in r²SCAN has these doubts. At a charge of +2, but for the move of the valence-band top to HSE06's, holes are bound hardly more deeply than in the perfect crystal, if at all, and may lie on the host. So that charge isn't counted. Whether a charge more positive than 0 is stable isn't known, since that turns on an energy that this method can't give. The hybrid ran only on its structures, so a level beside a charge of +2 isn't settled here either.", "As the Fermi level rises through the gap, the defect's charge seems to go from +2 to 0. (+2/0) isn't settled, and came out 1.25 eV above the valence-band top and 1.14 eV below the conduction-band bottom. It takes more than one electron at once (negative U), and there the charge +1 lies 0.22 eV higher. No negative state was found to be stable in the gap.", "Counting from the valence-band top, the study from r²SCAN's energies, in the same gap, has (+2/0) at 1.23 eV. Not all of that study's levels are settled.", "At a charge of +2, its 2 nearest Al (at first 1.76 Å away) move about 0.6 Å outwards. At a charge of 0, its 2 nearest Al (at first 1.76 Å away) move about 0.05 Å outwards.", "No run was made at a negative charge, since the search stops where PBEsol shows no level of the defect's own for more electrons, so such a state isn't ruled out.", "The remaining notes are on the crystal's structure and ground state.", "The crystal lies 83 meV per atom above another structure of this formula, a measured one (COD 1509232) in space group P6_3/mmc."]}, "run_times": {"this_property": ["Our DFT code, r²SCAN single point (16 atoms, 54 k-points): 9 s on 4 vCPUs (AMD EPYC).", "Our DFT code, HSE06 single point (16 atoms, 90 k-points): 58 s on 16 vCPUs (AMD EPYC).", "Our DFT code, r²SCAN single point with band energies (16 atoms, 108 k-points, bands at 4 k-points): 19 s on 4 vCPUs (AMD EPYC).", "Our DFT code, r²SCAN DFPT Γ-point phonons, permittivity and Born charges with their ground state (16 atoms, 96 k-points, further k-points of its own for the field's response): 84 s on 16 vCPUs (AMD EPYC).", "pydefect, finite-size charge corrections, 9 runs: 2 s each on 4 vCPUs, summing to 18 s.", "Its runs, timed or not, include those on the perfect crystal, and the semilocal search for the defect's structures."]}}